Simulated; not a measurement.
{"formula": "Sc3In", "space_group": "P6_3/mmc", "property": "the elastic constants, and the bulk, shear and Young's moduli, in HSE06+D3", "method": {"name": "small strains in HSE06, starting from the crystal as relaxed in HSE06+D3", "program": "dft", "run_in": "HSE06+D3", "in_general": "The crystal is relaxed in HSE06, with D3 dispersion if its ground state is in HSE06+D3 or has layers, chains or molecules, and strained slightly along each independent direction, in its magnetic order. Each cell's atoms are relaxed on a coarse k-mesh, and r²SCAN's change of stress on a fine one corrects for that, except in magnetic, correlated or nearly gapless insulators. The moduli are Hill's means at 0 K. The DFT code relaxes the crystal and each strained cell's atoms, and gives the stresses. Our own scripts combine them and fit the constants.", "caveats": ["Those differ slightly, which adds to the error of any difference between the runs, and can by itself fail a check."]}, "caution": "Some of these results are doubtful; see the notes after them.", "values": {"bulk_modulus_in_HSE06+D3_in_GPa": 77, "shear_modulus_in_HSE06+D3_in_GPa": 53, "Young's_modulus_in_HSE06+D3_in_GPa": 128}, "structure": {"cell": {"a": 6.269, "c": 5.133}, "sites": [["Sc", "6h", 0.8307, 0.6614, 0.25], ["In", "2c", "1/3", "2/3", 0.25]], "relaxed_in": "HSE06+D3", "starting_structure": "a measured one from the Crystallography Open Database"}, "notes_on_the_results": {"notes": ["The DFT code strained the relaxed crystal in HSE06+D3. Its largest moment is 0.42 μB. Its stresses are corrected for a coarse k-mesh by runs of r²SCAN+rVV10. r²SCAN has next to no gap there, so that correction is rough. HSE06 is poor for d metals. In a magnetic alloy or element, HSE06+D3 has several states of the d orbitals, and one of lower symmetry may lie below this one. In our tests in HSE06 one did in four of eight such metals, by 0.04 to 0.21 eV per atom.", "Elastic constants in GPa (atoms relaxed under strains of about 2%, x along a and y in the plane of a and b): C₁₁ = 143, C₁₂ = 51.2, C₁₃ = 35.4, C₃₃ = 160, C₄₄ = 55.9.", "A polycrystal, by Hill's mean: bulk modulus 76.5 GPa, shear modulus 52.7 GPa, Young's modulus 128 GPa, Poisson's ratio 0.22.", "With 150 k-points on the coarse mesh in place of 80, the bulk and shear moduli are 76.5 and 52.9 GPa, and single strains' stiffnesses move by up to 2%.", "Held at the hybrid's lattice and not its own, and with its atoms relaxed, r²SCAN+rVV10 gives a bulk modulus of 82.4 GPa and a shear modulus of 49.3 GPa."], "on_the_method": {"caveats": ["The DFT code strained the relaxed crystal in HSE06+D3. Its largest moment is 0.42 μB. Its stresses are corrected for a coarse k-mesh by runs of r²SCAN+rVV10.", "With 150 k-points on the coarse mesh in place of 80, the bulk and shear moduli are 76.5 and 52.9 GPa, and single strains' stiffnesses move by up to 2%.", "r²SCAN has next to no gap there, so that correction is rough. HSE06 is poor for d metals. In a magnetic alloy or element, HSE06+D3 has several states of the d orbitals, and one of lower symmetry may lie below this one. In our tests in HSE06 one did in four of eight such metals, by 0.04 to 0.21 eV per atom."]}}, "run_times": {"this_calculation": ["r²SCAN+rVV10 relaxation in a fixed cell for the elastic constants, 5 runs (8 atoms, 1,573 k-points, spin-polarised): from 33 s (3 steps) to 3.5 min (4 steps) on 16 vCPUs, summing to 9.5 min.", "HSE06+D3 relaxation in a fixed cell for the elastic constants, 5 runs (8 atoms, 80 k-points, spin-polarised): from 94 s (3 steps) to 11 min (4 steps) on 16 vCPUs (AMD EPYC), summing to 23 min.", "r²SCAN+rVV10 single point for the elastic constants, 7 runs (8 atoms, spin-polarised): from 6 s to 9 s (both of those: 80 k-points) on 4 vCPUs (AMD EPYC), summing to 51 s.", "r²SCAN+rVV10 single point for the elastic constants, 2 runs (8 atoms, 150 k-points, spin-polarised): 13 to 15 s each on 16 vCPUs.", "r²SCAN+rVV10 single point for the elastic constants, 5 runs (8 atoms, 1,573 k-points, spin-polarised): 17 s to 2.3 min each on 16 vCPUs, summing to 5.5 min.", "HSE06+D3 single point for the elastic constants, 4 runs (8 atoms, 150 k-points, spin-polarised): 2.3 to 9.4 min each on 16 vCPUs, summing to 21 min.", "Together these used 16 vCPU-hours."]}}